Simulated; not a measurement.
{"formula": "Ni3Nb(PO4)4", "space_group": "Pm", "property": "plasma frequency and Fermi velocity", "method": {"name": "r²SCAN+U (U = 2.4 eV on Ni)", "program": "The DFT code and BoltzTraP2 26.3.1", "known_error": "In our tests on 28 metals, its plasma frequencies missed the measured ones by 13% in the median and were mostly too high, most of all in the magnets Fe and FeSn, at 1.7 and 2.6 times the measured."}, "notes": ["BoltzTraP2 interpolated the bands from 586 irreducible k-points. The sums over the Fermi surface are at 300 K, without spin–orbit coupling. The plasma frequency is Drude's, unscreened. All electrons are taken to have one mean free path λ, which isn't calculated. Correlations that make electrons heavier are left out.", "These figures depend on the U, and this method can leave a real Mott insulator metallic.", "These are the figures of the magnetic order that is given, and can change much with that order.", "The remaining notes are on the crystal's structure and ground state.", "r²SCAN+U can choose the wrong magnetic order, or give one to a crystal that really has none."], "caution": "Some of these results are doubtful; see the notes after them.", "values": {"plasma_frequency_eV": 0.29, "rms_fermi_velocity_1e5_m_per_s": 0.8, "resistivity_times_mean_free_path_1e-16_ohm_m2": 538, "lowest_plasma_frequency_eV": 0.06, "highest_plasma_frequency_eV": 0.35, "resistivity_times_mean_free_path_along_best_axis_1e-16_ohm_m2": 339, "resistivity_times_mean_free_path_along_worst_axis_1e-16_ohm_m2": null, "spin_polarisation_of_current_percent": 100}, "structure": {"cell": {"a": 4.826, "b": 5.787, "c": 9.839, "beta": 91.24}, "sites": [["Ni", "1a", 0, 0, 0], ["Ni", "1a", 0.3898, 0, 0.4896], ["Ni", "1b", 0.5045, 0.5, 0.0378], ["Nb", "1b", 0.9012, 0.5, 0.5445], ["P", "1a", 0.563, 0, 0.1739], ["P", "1a", 0.8659, 0, 0.6822], ["P", "1b", 0.0481, 0.5, 0.8724], ["P", "1b", 0.3146, 0.5, 0.3519], ["O", "1a", 0.1698, 0, 0.6545], ["O", "1a", 0.2474, 0, 0.1562], ["O", "1a", 0.6142, 0, 0.3279], ["O", "1a", 0.7816, 0, 0.8265], ["O", "1b", 0.1034, 0.5, 0.7107], ["O", "1b", 0.2713, 0.5, 0.2043], ["O", "1b", 0.6199, 0.5, 0.3999], ["O", "1b", 0.7397, 0.5, 0.8774], ["O", "2c", 0.1668, 0.2985, 0.4315], ["O", "2c", 0.2029, 0.2915, 0.9346], ["O", "2c", 0.708, 0.2075, 0.1041], ["O", "2c", 0.7186, 0.2085, 0.6002]], "relaxed_in": "r²SCAN+U (U = 2.4 eV on Ni)", "starting_structure": "a calculated one from the Alexandria database"}, "ground_state": {"method": "r²SCAN+U", "program": "dft", "energy_above_hull_meV_per_atom": 102, "magnetic_order": "ferromagnetic", "kind_of_order_is_decided_in_this_method": false}, "notes_on_the_results": {"notes": ["The plasma frequency is 0.35 eV along b, 0.35 along a and 0.06 normal to the ab plane, with a root mean square of 0.29.", "The resistivity times λ is 339 × 10⁻¹⁶ Ω m² along b, 407 along a and 5800 normal to the ab plane, with a harmonic mean of 538. A product of over 999 isn't given as a value, since it is only rough, and the k-mesh's noise can make it far too low.", "The mean plasma frequency is 0.29 eV for the majority spin and 0.00 eV for the minority spin, which add in squares. In these sums the two spins have 0.06 and 0.00 states per eV and atom. With one relaxation time, the current's spin polarisation is 100%, in favour of the majority spin.", "A plasma frequency under 0.2 eV may be mostly the k-mesh's noise.", "The remaining notes are on the crystal's structure and ground state.", "The magnetic order is undecided, since the lowest states are too close to rank with confidence.", "The ground state's Fermi level lies about 0.3 eV below a gap of about 1.8 eV, with 1 hole between them for every 24 atoms. A functional without exact exchange, or a high symmetry, can spread out a carrier that the real crystal traps.", "The crystal comes out as a metal with its U, which suits insulators: a U favours moments, and an order of charges or orbitals that would open a gap can be missed."]}, "run_times": {"this_property": ["r²SCAN+U single point with band energies, 6 runs (24 atoms, 384 k-points, spin-polarised): from 72 s (bands at 84 k-points) to 2.9 min (bands at 320 k-points) on 16 vCPUs (AMD EPYC), summing to 13 min.", "BoltzTraP2, band interpolation and Boltzmann transport, 3 runs (24 atoms, 4 bands): from 2 s (84 irreducible k-points) to 4 s (586 irreducible k-points) on 4 vCPUs (AMD EPYC), summing to 8 s.", "Together these used 3.5 vCPU-hours."]}}